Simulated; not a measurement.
{"formula": "YMgAl4", "space_group": "P-3m1", "property": "relaxed structure and formation energy", "method": {"name": "r²SCAN", "program": "dft", "known_error": "On alloys and other crystals with few anions or none in our tests, it missed measured formation enthalpies by 0.05 eV per atom and volumes by 1.5% on average. Its competing phases and elements may have used any of our builds. Put on one zero, their energies agreed within 0.13 meV per atom in nine of ten, but about one magnetic run in fifty ended in another state."}, "notes": ["A learned potential took the relaxation's first steps, and DFT finished it. No distortion of lower symmetry was looked for, except any that an order of spins or orbitals brings, so the crystal may be unstable against one.", "The hull is built from a list of measured and predicted phases of these elements, in the same method. Most of those were relaxed by a learned potential and then loosely by DFT, which in a few left the potential's cell as it was.", "In our tests the cohesive energies of 22 transition metals missed by 0.4 eV per atom on average, and a compound carries its elements' errors in proportion.", "The states at the Fermi level are averaged over about 0.1 eV.", "A label such as Al1 counts that element's sites, in the structure's order.", "The formation energy is relative to hcp Y (ferromagnetic in r²SCAN, unlike the real metal; the moments lower that metal by about 40 meV per Y atom), hcp Mg and fcc Al.", "Our list of phases has no other structure of this formula, so none was compared.", "The relaxed crystal is itself among the listed phases, one from the Materials Project."], "structure": {"cell": {"a": 5.517, "c": 8.753}, "sites": [["Y", "2d", "1/3", "2/3", 0.0687], ["Mg", "2d", "1/3", "2/3", 0.4426], ["Al", "1a", 0, 0, 0], ["Al", "1b", 0, 0, 0.5], ["Al", "6i", 0.171, 0.829, 0.7473]], "relaxed_in": "r²SCAN", "before_relaxation": {"source": "a calculated one from the Materials Project", "space_group": "P-3m1", "cell": {"a": 5.521, "c": 8.913}, "sites": [["Y", "2d", "1/3", "2/3", 0.0699], ["Mg", "2d", "1/3", "2/3", 0.441], ["Al", "1a", 0, 0, 0], ["Al", "1b", 0, 0, 0.5], ["Al", "6i", 0.1702, 0.8298, 0.748]]}}, "values": {"formation_energy_eV_per_atom": -0.289, "energy_above_hull_meV_per_atom": 28, "cohesive_energy_eV_per_atom": 3.66, "band_gap_eV": 0.0, "states_at_fermi_level_per_eV_per_atom": 0.4, "unenhanced_sommerfeld_coefficient_mJ_per_K2_per_mol_of_atoms": 0.94, "density_g_per_cm3": 3.18, "volume_Å3_per_atom": 19.22, "magnetic_order": "none", "dimensions_of_bonding": 3, "is_polar": false, "nearest_neighbours_Å": {"Al–Al": 2.69, "Mg–Al": 3.09, "Y–Al": 3.19}, "neighbours": {"Y": "12 Al (6 at 3.19, 3 at 3.21 and 3 at 3.24 Å), 1 Mg at 3.27 Å and 3 Y at 3.40 Å", "Mg": "12 Al (3 at 3.09 and 9 at 3.22 Å), 1 Y at 3.27 Å and 3 Mg at 3.34 Å", "Al1": "6 Al at 2.75 Å and 6 Y at 3.24 Å [icosahedron]", "Al2": "6 Al at 2.71 Å and 6 Mg at 3.22 Å [icosahedron]", "Al3": "6 Al at 2.69 to 2.83 Å, 3 Mg (1 at 3.09 and 2 at 3.22 Å) and 3 Y (2 at 3.19 and 1 at 3.21 Å) [icosahedron]"}, "lowest_mixture_of_other_formulas": [{"formula": "YAl3", "space_group": "P6_3/mmc", "share_of_atoms": 0.667, "formation_energy_eV_per_atom": -0.468, "structure_is_from": "the Materials Project"}, {"formula": "Mg3Al2", "space_group": "P4_132", "share_of_atoms": 0.208, "formation_energy_eV_per_atom": -0.018, "structure_is_from": "OQMD"}, {"formula": "MgAl2", "space_group": "P6_3/mmc", "share_of_atoms": 0.125, "formation_energy_eV_per_atom": -0.012, "structure_is_from": "the Materials Project"}], "energy_above_that_mixture_meV_per_atom": 28}, "measured": ["Measured on Al4MgY (MgZn2 type, P63/mmc): density 3.48 g/cm³ (X-ray density, X-ray diffraction)."], "notes_on_the_results": {"notes": ["No lower state came from starting with parallel or opposed spins."]}, "run_times": {"relaxation_and_ground_state": ["The learned potential PET-MAD, first guess at the structure, which DFT may not use (12 atoms): 17 s on 4 vCPUs (AMD EPYC).", "r²SCAN single point, 7 runs (12 atoms): from 6 s (48 k-points, spin-polarised) to 14 s (196 k-points, spin-polarised, light settings) on 4 vCPUs (AMD EPYC), summing to 64 s.", "r²SCAN single point, 4 runs (24 atoms, spin-polarised, light settings): from 8 s (98 k-points) to 11 s (96 k-points) on 16 vCPUs, summing to 36 s.", "r²SCAN relaxation (12 atoms, 240 k-points, 4 steps): 6 s on 16 vCPUs (AMD EPYC).", "r²SCAN single point with band energies (12 atoms, 240 k-points, bands at 139 k-points): 8 s on 16 vCPUs (AMD EPYC).", "Together these used 19 vCPU-minutes."]}}